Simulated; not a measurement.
{"formula": "Bi2Te3", "space_group": "Pnma", "property": "effective masses", "method": {"name": "r²SCAN+rVV10 without spin–orbit coupling or phonons, as the bare bands' conductivity masses, averaged over each edge's carriers at 300 K", "program": "The DFT code and BoltzTraP2 26.3.1", "known_error": "In our tests on two lead chalcogenides, of whose gaps spin–orbit coupling takes much, masses without it were about four times the measured ones or more."}, "notes": ["The layers lie in the bc plane.", "A carrier's mass is the harmonic mean over directions.", "The distance to the next band is the least at one k-point, among the states within 0.1 eV of the edge.", "Coordinates of k are in the reciprocal axes of the conventional cell.", "The remaining notes are on the crystal's structure and ground state.", "The ground state's band edges weren't searched for again with spin–orbit coupling, so its gap with that may be too wide. The ground state's two gaps alone don't show whether spin–orbit coupling has inverted the bands.", "Without spin–orbit coupling, the gap in r²SCAN+rVV10 of a compound of Pb, Bi or Po can be far wider than the real one, as it is in PbTe and Bi₂Te₃.", "With spin–orbit coupling a gap in r²SCAN+rVV10 is usually too narrow, unless the bands are inverted, so it needn't be nearer the real one than the gap without."], "caution": "Some of these results are doubtful; see the notes after them.", "values": {"electron_mass_mₑ": 0.28, "electron_masses_by_direction_mₑ": {"along c": 0.27, "along a": 0.27, "along b": 0.31}, "electron_mass_within_layers_mₑ": 0.29, "electron_density_of_states_mass_mₑ": 0.74, "effective_density_of_conduction_states_at_300_K_per_cm3": 1.6e+19, "conduction_bottom_at": "near k = (0.38, 0.26, 0)", "distance_to_the_next_conduction_band_eV": 0.0, "hole_mass_mₑ": 0.78, "hole_masses_by_direction_mₑ": {"along c": 0.46, "along a": 0.96, "along b": 1.5}, "hole_mass_within_layers_mₑ": 0.71, "hole_density_of_states_mass_mₑ": 1.5, "effective_density_of_valence_states_at_300_K_per_cm3": 4.5e+19, "valence_top_at": "near k = (0, 0.13, 0)", "distance_to_the_next_valence_band_eV": 0.0}, "measured": ["Measured on Bi2Te3 (tetradymite, R-3m): electron mass 0.58 m_e (density-of-states).", "Measured on Bi2Te3 (rhombohedral tetradymite, R-3m): electron mass 0.06 m_e (in the basal plane, quantum oscillations).", "Measured on Bi2Te3 (rhombohedral tetradymite, R-3m): electron mass 0.25 m_e (single crystal, in the basal plane, 300 K, time-resolved ARPES).", "Measured on Bi2Te3 (R-3m): electron mass 0.06 m_e (in the basal plane, cyclotron mass, B parallel to c).", "Measured on Bi2Te3 (R-3m): hole mass 0.21 m_e (300 K).", "Measured on Bi2Te3 (R-3m): hole mass 0.2 m_e (300 K).", "Measured on Bi2Te3 (R-3m): hole mass 0.09 m_e (in the basal plane, cyclotron mass, B parallel to c)."], "structure": {"cell": {"a": 13.095, "b": 4.35, "c": 12.324}, "sites": [["Bi", "4c", 0.0192, 0.25, 0.1681], ["Bi", "4c", 0.3538, 0.25, 0.9572], ["Te", "4c", 0.0574, 0.25, 0.6391], ["Te", "4c", 0.2156, 0.25, 0.3006], ["Te", "4c", 0.3706, 0.25, 0.5469]], "relaxed_in": "r²SCAN+rVV10", "starting_structure": "a guess, made by putting other elements into another crystal's structure, and relaxing or resizing it with learned potentials"}, "ground_state": {"method": "r²SCAN+rVV10", "program": "dft", "energy_above_hull_meV_per_atom": 48, "magnetic_order": "none"}, "notes_on_the_results": {"notes": ["Spin–orbit coupling, which is left out, takes much of HSE06's gap, so the real masses may be far from these, and even several times lighter.", "Spin–orbit coupling may invert these bands, which would make these masses false.", "The remaining notes are on the crystal's structure and ground state.", "The crystal lies 48 meV per atom above another structure of this formula, a measured one (COD 9012064) in space group R-3m."]}, "run_times": {"this_property": ["r²SCAN+rVV10 single point with band energies, 7 runs (20 atoms, 32 k-points): from 19 s (bands at 2 k-points) to 2.0 min (bands at 254 k-points) on 16 vCPUs, summing to 8.3 min.", "BoltzTraP2, band interpolation and Boltzmann transport (20 atoms, 8 bands, 636 irreducible k-points): 8 s on 4 vCPUs (Intel Xeon).", "Together these used 2.2 vCPU-hours."]}}